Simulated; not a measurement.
{"subject": "Diffusion of one Ni adatom on Rh(111)", "series": ["Adatoms on Rh(111), in which the adatom changes", "Ni adatoms on metals' close-packed faces, in which the substrate's metal changes"], "substrate": "The cell has Rh₆₄ and one adatom, in 10.69 × 10.69 Å at 60°, and is 22.1 Å high. It was cut from the fcc crystal (a = 3.780 Å in PBEsol), with close-packed rows along x, and its lowest 32 atoms are held. The clean slab was relaxed in each semilocal method, also from one random shake, which found nothing lower by over 0.02 eV. No other reconstruction was tried, whatever the real face does.", "method": {"PBEsol": "Plane-wave PAW in the DFT code, with a cutoff of 420 eV (the middle of a smooth one), 3 × 3 k-points centred on Γ, Gaussian smearing of 0.15 eV extrapolated to zero, and a dipole correction. Spin is collinear, with a free moment. Each site and saddle is converged to 0.03 eV/Å on DFT's own forces, and each saddle's DFT curvature along its path is negative or nearly zero, unless a doubt says otherwise. Forces had an SCF tolerance of 1e-6 eV an atom, which is looser than the default. Each energy had the default, and the program's search for lower electronic states. In a magnetic slab that search keeps the order of the slab's moments.", "r²SCAN+rVV10": "Converged in the same way at its own lattice constant (+0.2%), with a cutoff of 510 eV. PBEsol's points didn't give its barriers, so it had a search of its own, from those paths.", "RPBE": "Converged in the same way at its own lattice constant (+1.9%), with a cutoff of 420 eV. Its points began at PBEsol's, and it had no search of its own for other sites or paths.", "search": "The learned potential PET-OMat-S v1.0.0 and then PET-MAD-S v1.6.0, corrected to this case's 9 PBEsol points, proposed the structures. From 6 unlike places it found 2 sites and traced 1 path between sites, and 4 exchanges with one surface atom, of which DFT followed the lowest if it came within about 0.6 eV of the hops. Every energy here is DFT's, but which sites a saddle joins, and the stability of each point in other directions, rest on that corrected potential. An exchange that DFT didn't follow can still end far below the adatom's lowest site.", "left_out": "The energies have no zero-point or thermal part, and no spin–orbit coupling. The cell is neutral, and the surface has no defects but those named."}, "known_errors": ["Against 87 measured barriers on flat faces, mostly of metals, r²SCAN+rVV10's median error is 26% (0.08 eV), more often too high than too low, which misses our mark of 20%. Between cases that share an adatom or a substrate and differ by over 0.1 eV, it has the right order in 169 of 186 pairs, with a mean error of 47% of the mean difference. The measurements have errors too, and those of different laboratories sometimes differ severalfold. On the 67 that all three have, the median errors are 25% in r²SCAN+rVV10, 26% in PBEsol and 19% in RPBE.", "Against 26 measured adsorption energies of metal atoms, nearly all on metals, r²SCAN+rVV10's median error is 26% (0.53 eV; always guessing the measured median gives 15%), and it binds too strongly in 21. That misses our mark of 10%.", "A harder search from other starts, begun on another potential, was made for 24 random cases of this sort. It changed none of 31 barriers by over 0.03 eV, and 2 more had a value in only one of the searches. Rearranged structures are only met by chance, and it met one over 0.1 eV below the usual search's lowest in 1 of those cases. In one its lowest site was 1.6 eV (20%) higher.", "In 15 random cases on flat metals, two more layers with a finer k-mesh and more vacuum changed barriers by a mean of 0.01 eV (2% of their mean size) and at most 0.03 eV, and adsorption energies by a mean of 0.04 eV (1% or less of their mean size) and at most 0.14 eV. In 1 case the larger cell gave no barrier. In one more the two cells' lowest sites were unlike structures, 2.8 eV apart.", "In 11 random cases on flat metals, a wider cell changed barriers by a mean of 0.01 eV (3% of their mean size) and at most 0.07 eV, and adsorption energies by a mean of 0.04 eV (1% of their mean size) and at most 0.11 eV. In one more the two cells' lowest sites were unlike structures, 1.1 eV apart."], "meanings": "An adsorption energy is from the clean slab and the free atom, and is negative where the atom binds. A barrier for hopping is the highest saddle on the lowest route that was found from the adatom's lowest site to a copy of it, less that site's energy. A structure counts as rearranged, and not as a site, if an atom of the slab has left its place, or if the adatom lies over 2 Å below where it would touch the slab from above (by covalent radii).", "doubts": ["Some of these results are doubtful; see the notes after them."], "energies_eV": {"barrier for hopping, in the easiest direction": {"PBEsol": 0.147, "r²SCAN+rVV10": 0.187, "RPBE": 0.139}, "adsorption energy": {"PBEsol": -4.295, "r²SCAN+rVV10": -3.782, "RPBE": -3.196}}, "agreement_between_methods": ["The barrier for hopping spans 0.048 eV among these 3 methods, or 30% of their mean size.", "The adsorption energy spans 1.099 eV among these 3 methods, or 29% of their mean size.", "They agree on the sign of each energy that more than one of them gives."], "rates_per_second": {"about": "At 25, 100, 250 and 400 °C, for crossing one copy of that saddle from the site that its barrier counts from, by transition-state theory with no tunnelling or recrossing. Every method takes PBEsol's prefactors, which treat the adatom alone, on a held slab, as a quantum harmonic oscillator. The prefactors haven't been checked against measurements, and an error of 0.1 eV in a barrier changes a rate 49-fold at 25 °C and 5.6-fold at 400 °C.", "hopping, in the easiest direction": {"prefactor": "2.4e12, 2.4e12, 2.4e12, 2.4e12 (from vibrations of 3.2, 3.2 and 6.7 THz at the site, and 4.3 and 6.8 THz across the saddle)", "note": "The barrier is under 3 kT from 400 °C in PBEsol and RPBE. The motion is then no longer by separate hops, and the rate is only a scale.", "PBEsol": "7.7e9, 2.4e10, 9.0e10, 1.9e11", "r²SCAN+rVV10": "1.6e9, 7.0e9, 3.7e10, 9.4e10", "RPBE": "1.1e10, 3.1e10, 1.1e11, 2.1e11", "fastest_over_slowest": "6.5, 4.4, 2.9, 2.3"}}, "routes_in_PBEsol": {"barrier for hopping, in the easiest direction": "Routes of this height span the whole plane. On the corrected potential one of them has 2 moves, of 1.5 and 1.5 Å, and advances by (-1.3, 2.3) Å."}, "sites_and_saddles_in_PBEsol": {"lowest site": {"place": "an fcc hollow (above no atom of the second layer)", "nearest_neighbours_A": "1 Rh at 2.38, 2 Rh at 2.39", "height_over_the_clean_slab's_outermost_atom_A": 1.82, "most_displaced_atom_of_the_slab": "Rh, by 0.05 Å", "adatom's_Bader_charge_e": 0.18, "adatom's_Hirshfeld_moment_muB": 0.3, "cell's_moment_muB": 0.44, "change_in_the_work_function_eV": -0.39, "atoms_around_the_adatom_A": "Ni 0.00 0.00 0.00; Rh 0.00 1.58 -1.79; Rh -1.37 -0.79 -1.79; Rh 1.37 -0.79 -1.79; Rh -2.68 1.54 -1.80; Rh 2.68 1.54 -1.80; Rh 0.00 -3.09 -1.80"}, "saddle of the hop": {"energy_over_the_lowest_site_eV": 0.147, "place": "a bridge", "nearest_neighbours_A": "2 Rh at 2.31", "height_over_the_clean_slab's_outermost_atom_A": 1.81, "most_displaced_atom_of_the_slab": "Rh, by 0.08 Å", "adatom's_Bader_charge_e": 0.17, "adatom's_Hirshfeld_moment_muB": 0.37, "cell's_moment_muB": 0.47, "change_in_the_work_function_eV": -0.38, "adatom's_rough_share_of_the_motion_along_the_path": 0.99, "atoms_around_the_adatom_A": "Ni 0.00 0.00 0.00; Rh 0.70 -1.23 -1.82; Rh -0.71 1.22 -1.82; Rh -1.97 -1.14 -1.77; Rh 1.98 1.14 -1.76; Rh -0.67 -3.49 -1.81; Rh -3.36 1.16 -1.81; Rh 0.67 3.49 -1.81; Rh 3.36 -1.16 -1.81; Rh 0.67 0.39 -3.96"}, "other site 1": {"energy_over_the_lowest_site_eV": 0.007, "place": "an hcp hollow (above an atom of the second layer)", "nearest_neighbours_A": "3 Rh at 2.38", "height_over_the_clean_slab's_outermost_atom_A": 1.78, "most_displaced_atom_of_the_slab": "Rh, by 0.06 Å", "adatom's_Bader_charge_e": 0.18, "adatom's_Hirshfeld_moment_muB": 0.55, "cell's_moment_muB": 0.81, "change_in_the_work_function_eV": -0.37, "atoms_around_the_adatom_A": "Ni 0.00 0.00 0.00; Rh -1.38 0.80 -1.76; Rh 0.00 -1.60 -1.76; Rh 1.38 0.80 -1.76; Rh -2.68 -1.55 -1.77; Rh 2.68 -1.55 -1.77; Rh 0.00 3.09 -1.77; Rh 0.00 0.00 -3.92"}}, "in_the_other_searches": {"r²SCAN+rVV10": {"lowest site": {"place": "an hcp hollow (above an atom of the second layer)", "nearest_neighbours_A": "2 Rh at 2.40, 1 Rh at 2.41", "size_of_the_adatom's_moment_muB": 1.21}, "saddle of the easiest hop": {"place": "a bridge", "nearest_neighbours_A": "2 Rh at 2.35", "size_of_the_adatom's_moment_muB": 1.18}}}, "clean_surface": {"work_function_eV": {"PBEsol": 5.29, "r²SCAN+rVV10": 5.21, "RPBE": 4.95}, "top_layer's_d_band_centre_from_the_Fermi_level_eV": {"PBEsol": {"Rh": -1.87}}, "largest_Hirshfeld_moment_of_an_atom_muB": {"PBEsol": 0.0, "r²SCAN+rVV10": 0.5, "RPBE": 0.0}}, "free_atom": {"moment_muB": {"PBEsol": 2.0, "r²SCAN+rVV10": 2.0, "RPBE": 2.0}}, "notes_on_the_results": {"doubts": ["The clean slab is magnetic in r²SCAN+rVV10 (up to 0.50 μB on an atom), but not in PBEsol and RPBE. That magnetism may be an error of the functional, which its values then carry."]}, "run_times": ["r²SCAN+rVV10 relaxation of a bulk metal in the DFT code (1 atoms): 9 s on 8 vCPUs (AMD EPYC).", "r²SCAN+rVV10 relaxation of a clean slab (64 atoms): 1,197 s on 16 vCPUs (AMD EPYC).", "PBEsol relaxation of a bulk metal in the DFT code (1 atoms): 8 s on 8 vCPUs (AMD EPYC).", "PBEsol relaxation of a clean slab, 2 runs (64 atoms): 31 to 162 s each on 16 vCPUs (AMD EPYC).", "search for sites and paths on the learned potential PET-OMat-S v1.0.0 (65 atoms): 151 s on 8 vCPUs (AMD EPYC).", "PBEsol single points that steer the search in the DFT code, 3 runs (65 atoms): 74 to 183 s each on 16 vCPUs (AMD EPYC 9755, Intel Xeon 6975P-C).", "search for sites and paths on the learned potential PET-MAD-S v1.6.0, corrected to the DFT points so far, 5 runs (65 atoms): 57 to 434 s each on 8 vCPUs (AMD EPYC, Intel Xeon).", "PBEsol points that settle a minimum, and its search for lower states, in the DFT code, 2 runs (65 atoms): 160 to 379 s each on 16 vCPUs (AMD EPYC, Intel Xeon).", "PBEsol points that settle a saddle, and its search for lower states, in the DFT code (65 atoms): 346 s on 16 vCPUs (AMD EPYC).", "PBEsol single point of a clean slab, with the search for lower states, in the DFT code (64 atoms): 168 s on 16 vCPUs (AMD EPYC).", "PBEsol states of a free atom in the DFT code (1 atoms): 58 s on 8 vCPUs (AMD EPYC).", "PBEsol single points for the adatom's vibrations in the DFT code, 2 runs (65 atoms): 403 to 628 s each on 16 vCPUs (AMD EPYC 9755, Intel Xeon 6975P-C).", "r²SCAN+rVV10 single point of a clean slab, with the search for lower states, in the DFT code (64 atoms): 335 s on 16 vCPUs (AMD EPYC).", "r²SCAN+rVV10 states of a free atom in the DFT code (1 atoms): 150 s on 8 vCPUs (AMD EPYC).", "r²SCAN+rVV10 points that settle a minimum, and its search for lower states, in the DFT code, 2 runs (65 atoms): 481 to 977 s each on 16 vCPUs (AMD EPYC, Intel Xeon).", "r²SCAN+rVV10 points that settle a saddle, and its search for lower states, in the DFT code (65 atoms): 3,096 s on 16 vCPUs (Intel Xeon).", "r²SCAN+rVV10 single points that steer the search in the DFT code, 2 runs (65 atoms): 217 to 335 s each on 16 vCPUs (AMD EPYC, AMD EPYC 9755).", "RPBE relaxation of a bulk metal in the DFT code (1 atoms): 8 s on 8 vCPUs (AMD EPYC).", "RPBE relaxation of a clean slab, 2 runs (64 atoms): 42 to 255 s each on 16 vCPUs (AMD EPYC).", "RPBE single point of a clean slab, with the search for lower states, in the DFT code (64 atoms): 211 s on 16 vCPUs (AMD EPYC).", "RPBE states of a free atom in the DFT code (1 atoms): 18 s on 8 vCPUs (AMD EPYC).", "RPBE points that settle a minimum, and its search for lower states, in the DFT code, 2 runs (65 atoms): 291 to 444 s each on 16 vCPUs (AMD EPYC, Intel Xeon).", "RPBE points that settle a saddle, and its search for lower states, in the DFT code (65 atoms): 298 s on 16 vCPUs (AMD EPYC)."]}